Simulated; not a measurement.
{"formula": "PrOs4As12", "space_group": "Im-3", "property": "electric field gradients and quadrupole couplings", "method": {"name": "r²SCAN", "program": "our DFT code", "known_error": "These runs use's own PAW data, which differ from the ground state's."}, "notes": ["The gradients are for atoms at rest. Vzz is the tensor's principal value of largest size. A coupling is the size of eQVzz/h, for the isotope's tabulated quadrupole moment Q (Stone, IAEA, INDC(NDS)-0833, 2021).", "Spin–orbit coupling is left out, which can move the gradients at and beside Os. In our tests it moved some heavy elements' by next to nothing, and Bi's in Bi₂Se₃ by over half.", "We haven't compared a gradient at Os with measurement, so the known error doesn't cover it.", "In our tests on five metals of lanthanides with 4f in the core, each relaxed in both codes, our DFT code's and VASP's gradients at atoms other than the lanthanide and Pt differed by up to a quarter, and small ones and their asymmetries by more.", "Any hyperfine field from the 4f moments of Pr is left out.", "The remaining notes are on the crystal's structure and ground state.", "Pr is calculated as trivalent, with its 4f electrons held in the core, so their moment and levels are left out. Its PAW file is pslibrary's, regenerated with an added f projector that was set by agreement with VASP.", "The ground state's values with spin–orbit coupling are our DFT code's without it, plus the changes that VASP finds in r²SCAN, since our DFT code can't add it with our PAW files that hold 4f electrons in the core."], "caution": "Some of these results are doubtful; see the notes after them.", "structure": {"cell": {"a": 8.572}, "sites": [["Pr", "2a", 0, 0, 0], ["Os", "8c", 0.25, 0.25, 0.25], ["As", "24g", 0, 0.149, 0.3486]], "relaxed_in": "r²SCAN", "starting_structure": "a calculated one from the Open Quantum Materials Database"}, "values": {"sites": {"Pr": {"Vzz_1e21_V_per_m2": 0.0}, "Os": {"Vzz_1e21_V_per_m2": 14.9, "asymmetry": 0.0, "Vzz_axis": "along ⟨111⟩", "isotope": "189Os", "quadrupole_coupling_size_MHz": 310, "highest_NQR_line_MHz": 155}, "As": {"Vzz_1e21_V_per_m2": -14.9, "asymmetry": 0.47, "isotope": "75As", "quadrupole_coupling_size_MHz": 112, "highest_NQR_line_MHz": 58.1}}}, "ground_state": {"method": "r²SCAN", "program": "our DFT code", "energy_above_hull_meV_per_atom": 0, "magnetic_order_without_4f_moments": "none"}, "notes_on_the_results": {"notes": ["Among the atoms of Os, Vzz lies along 4 different directions.", "By Löwdin's projections in our DFT code, Os's d orbitals hold 7.19 electrons, and dxy + dx²−y² − (dxz + dyz)/2 − dz² is +0.04, with z along the axis of Vzz. These counts move charge from anions to cations, so they compare only between sites with like neighbours, and to about 0.03 electron. A positive imbalance makes Vzz more positive, but uneven p orbitals, which aren't counted, often outweigh it.", "At As, a coarser mesh of k-points may change the gradient by up to a quarter, or by 0.04 × 10²¹ V/m² where it is small."]}, "run_times": {"this_property": ["Our DFT code, r²SCAN single point with electric field gradients (17 atoms, 9×9×9 k-mesh): 74 s on 4 vCPUs (Intel Xeon).", "Our DFT code, r²SCAN single point with electric field gradients on a coarser k-mesh as a check (17 atoms, 256 k-points): 40 s on 4 vCPUs (Intel Xeon).", "Our DFT code, r²SCAN single point (17 atoms, 256 k-points): 33 s on 4 vCPUs (AMD EPYC).", "Together these used 9.8 vCPU-minutes."]}}